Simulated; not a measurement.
{"formula": "MgRhF6", "space_group": "R-3", "property": "relaxed structure and formation energy", "method": {"name": "r²SCAN", "program": "dft", "known_error": "On oxides and halides in our tests, it missed measured formation enthalpies by 0.07 eV per atom and volumes by 1% on average. Its competing phases and elements may have used any of our builds. Put on one zero, their energies agreed within 0.13 meV per atom in nine of ten, but about one magnetic run in fifty ended in another state."}, "notes": ["A learned potential took the relaxation's first steps, and DFT finished it. No distortion of lower symmetry was looked for, except any that an order of spins or orbitals brings, so the crystal may be unstable against one.", "The hull is built from a list of measured and predicted phases of these elements, in the same method. Most of those were relaxed by a learned potential and then loosely by DFT, which in a few left the potential's cell as it was.", "In our tests the cohesive energies of 22 transition metals missed by 0.4 eV per atom on average, and a compound carries its elements' errors in proportion.", "The formation energy is relative to hcp Mg, fcc Rh and F₂ molecules.", "Our list of phases has no other structure of this formula, so none was compared.", "The calculation leaves out spin–orbit coupling, which is strong on Rh, and can change or remove the moments, and with them the order and any gap.", "r²SCAN can choose the wrong magnetic order, or give one to a crystal that really has none."], "caution": "Some of these results are doubtful; see the notes after them.", "structure": {"cell": {"a": 4.995, "c": 13.551}, "sites": [["Mg", "3a", 0, 0, 0], ["Rh", "3b", 0, 0, 0.5], ["F", "18f", 0.0089, 0.3706, 0.2491]], "relaxed_in": "r²SCAN", "before_relaxation": {"source": "a calculated one from the Materials Project", "space_group": "R-3", "cell": {"a": 4.979, "c": 13.561}, "sites": [["Mg", "3a", 0, 0, 0], ["Rh", "3b", 0, 0, 0.5], ["F", "18f", 0.0086, 0.368, 0.2493]]}}, "values": {"formation_energy_eV_per_atom": -2.512, "energy_above_hull_meV_per_atom": 0, "cohesive_energy_eV_per_atom": 4.06, "band_gap_eV": 0.33, "gap_is_direct": false, "least_direct_gap_eV": 0.49, "density_g_per_cm3": 4.1, "volume_Å3_per_atom": 12.2, "magnetic_order": "ferromagnetic", "kind_of_order_is_decided_in_this_method": false, "net_moment_μB_per_formula_unit": 1.0, "dimensions_of_bonding": 3, "is_polar": false, "nearest_neighbours_Å": {"Rh–F": 1.91, "Mg–F": 1.99}, "neighbours": {"Mg": "6 F at 1.99 Å [MgF₆ octahedron]", "Rh": "6 F at 1.91 Å [RhF₆ octahedron]", "F": "1 Rh at 1.91 Å and 1 Mg at 1.99 Å"}, "shortest_distances_of_other_pairs_Å": {"Mg–Rh": 3.66}, "lowest_mixture_of_other_formulas": [{"formula": "MgRh2F12", "space_group": "P-1", "share_of_atoms": 0.469, "formation_energy_eV_per_atom": -2.011, "structure_is_from": "our own calculations"}, {"formula": "MgF2", "space_group": "P4_2/mnm", "share_of_atoms": 0.281, "formation_energy_eV_per_atom": -3.835, "structure_is_from": "the Materials Project"}, {"formula": "RhF3", "space_group": "R-3c", "share_of_atoms": 0.25, "formation_energy_eV_per_atom": -1.811, "structure_is_from": "the Materials Project"}], "energy_above_that_mixture_meV_per_atom": -38}, "notes_on_the_results": {"notes": ["The lowest orders that were compared lie within 1 meV per magnetic atom of each other, so in this method the crystal would order only below about 10 K, if at all, unless other pairs of spins couple more strongly.", "Through its 6 F, Mg shares corners with 6 Rh. Through its 6 F, Rh shares corners with 6 Mg.", "The relaxed crystal is itself among the listed phases, one from the Materials Project, and the Materials Project or the COD lists a sample in its space group.", "The magnetic order is undecided, since the lowest states are too close to rank with confidence.", "The gap depends on the order: in r²SCAN and on the same k-points, another state, with opposed spins and no net moment, has a gap that is 0.11 eV wider.", "The band gap is indirect, from a point near k = (0.37, 0, 1.18) to Γ. Both edges of the gap belong to the minority spin. The least direct gap within one spin lies at the zone-boundary point k = (0.5, 0, 0.5). Here k is in the reciprocal axes of the conventional cell.", "Without a U, the gap in r²SCAN of a compound with moments on an open d shell can be several times too narrow."]}, "run_times": {"relaxation_and_ground_state": ["r²SCAN single point, 6 runs: from 6 s (8 atoms, 6×6×6 k-mesh, light settings) to 16 s (8 atoms, 8×8×8 k-mesh, spin-polarised) on 4 vCPUs (AMD EPYC), summing to 65 s.", "r²SCAN single point, 3 runs (16 atoms, spin-polarised): from 7 s (108 k-points, light settings) to 17 s (256 k-points) on 16 vCPUs (AMD EPYC), summing to 32 s.", "r²SCAN relaxation (8 atoms, 6×6×6 k-mesh, spin-polarised, 6 steps): 10 s on 16 vCPUs (AMD EPYC).", "r²SCAN single point with band energies, 2 runs (8 atoms, 8×8×8 k-mesh, spin-polarised): 7 s (bands at 40 k-points) and 11 s (bands at 247 k-points) on 16 vCPUs (AMD EPYC).", "Together these used 20 vCPU-minutes."]}}